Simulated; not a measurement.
{"formula": "NaFeO2", "space_group": "P4_12_12", "property": "band gap", "method": {"name": "HSE06, without phonons or spin–orbit coupling", "program": "dft", "known_error": "In our tests on 44 magnetic insulators of 3d metals, HSE06 missed the measured gap, mostly an edge of absorption, by 0.7 eV on average, and was usually too wide."}, "notes": ["HSE06's band edges were sought on its k-mesh, at points where the ground state's bands lie at or near their edges, and where its own levels pointed to a narrower gap. So a place that symmetry doesn't fix is usually taken from those bands, and is only rough.", "Excitations within a partly filled d shell can absorb light far below this gap.", "Coordinates of k are in the reciprocal axes of the conventional cell.", "The remaining notes are on the crystal's structure and ground state.", "A real form can lie above another if it is made at high pressure or temperature. DFT can also misrank two forms, as r²SCAN puts rutile above anatase, and hcp Co above bcc.", "r²SCAN+U can choose the wrong magnetic order, or give one to a crystal that really has none."], "values": {"band_gap_eV": 4.54, "gap_type": "indirect", "valence_top_at": "X", "conduction_bottom_at": "Γ", "least_direct_gap_eV": 4.64, "least_direct_gap_at": "near k = (0.45, 0.45, 0)", "sizes_of_the_largest_moments_within_atomic_spheres_μB": {"Fe": 3.75}}, "measured": ["Measured on NaFeO2 (β, Pna21): ordered moment 4.2 μB (for Fe, 290 K)."], "structure": {"cell": {"a": 5.562, "c": 7.185}, "sites": [["Na", "4a", 0.198, 0.198, 0], ["Fe", "4a", 0.8141, 0.8141, 0], ["O", "8b", 0.1464, 0.7783, 0.9636]], "relaxed_in": "r²SCAN+U (U = 2.5 eV on Fe)", "starting_structure": "a calculated one from the Materials Project"}, "ground_state": {"method": "r²SCAN+U", "program": "dft", "energy_above_hull_meV_per_atom": 10, "band_gap_eV": 3.53, "magnetic_order": "antiferromagnetic"}, "notes_on_the_results": {"notes": ["The remaining notes are on the crystal's structure and ground state.", "The crystal lies 10 meV per atom above another structure of this formula, one from the Materials Project in space group R-3m."]}, "run_times": {"this_property": ["HSE06 single point with band energies (16 atoms, 32 k-points, bands at 2 k-points, spin-polarised): 61 s on 16 vCPUs (Intel Xeon)."]}}